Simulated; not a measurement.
{"formula": "Y4GeN3", "space_group": "P6_3/mmc", "property": "surface energy and work function", "of": {"face": "(2 1 -3 0)", "termination": "Ge (out of Y2GeN2), with 2 Y (out of Y4N2) at 0.38 Å, 2 N (out of Y2GeN2) at 0.76 Å, Y2Ge (out of Y2GeN2) at 1.14 Å, Y2N2 (out of Y4N2) at 1.52 Å, Y2N2 (out of Y2GeN2) at 1.90 Å and Y2GeN2 at 2.29 Å beneath it as cut"}, "method": {"name": "r²SCAN on a slab", "program": "dft", "known_error": "In our r²SCAN tests, work functions were 0.2 eV too low on average and up to 0.7 (37 faces of 16 crystals), and five elements' mean surface energies within 21% of measurement; compounds' are untested."}, "notes": ["The surface stress is rough: in our test on one face of a metal, it went from 0.8 to 1.9 N/m with the mesh and the thickness.", "The cut isn't flat, but goes round some atoms.", "The cut breaks 30.4 Y–Y (3.40 to 3.49 Å), 15.2 Y–N (2.37 to 2.52 Å) and 5.1 Y–Ge (3.04 Å) bonds per nm², for the two new faces together.", "The slab is bare and stoichiometric. A learned potential (PET-OMat) chose its cut and starting positions, from which r²SCAN relaxed it, with its middle held. A reconstruction may have been missed, and no other thickness was tried."], "caution": "Some of these results are doubtful; see the notes after them.", "values": {"surface_energy_J_per_m2": 1.47, "work_function_eV": 2.27, "tensile_surface_stress_averaged_over_directions_N_per_m": 0.5, "outer_atoms_move_out_from_slab_middle_A": {"Ge": -0.67}}, "structure": {"cell": {"a": 3.49, "c": 25.625}, "sites": [["Y", "4e", 0, 0, 0.1611], ["Y", "4f", "1/3", "2/3", 0.0535], ["Ge", "2c", "1/3", "2/3", 0.25], ["N", "2a", 0, 0, 0], ["N", "4f", "1/3", "2/3", 0.6123]], "relaxed_in": "r²SCAN", "starting_structure": "a calculated one from the Open Quantum Materials Database", "slab": {"atoms": 160, "thickness_A": 11.4, "surface_cell": {"a": 9.23, "b": 25.63, "gamma": 90.0}}}, "ground_state": {"method": "r²SCAN", "program": "dft", "energy_above_hull_meV_per_atom": 75, "magnetic_order": "none"}, "notes_on_the_results": {"notes": ["Relaxing forms new Ge–Ge bonds of 2.55 Å.", "It moves Ge atoms by up to 1.1 Å, so the values are of a face that has rearranged, and may no longer end as it was cut."]}, "run_times": {"this_property": ["The learned potential PET-OMat, first guess at the structure, which DFT may not use (16 atoms): 9 s on 4 vCPUs (AMD EPYC).", "The learned potential PET-OMat, screening and relaxations of candidate slabs, 4 runs: from 75 s (at most 112 atoms, 1 face) to 5.0 min (at most 112 atoms, 14 faces) on 16 vCPUs (AMD EPYC), summing to 12 min.", "r²SCAN relaxation in a fixed cell (160 atoms, 8 k-points, cell with vacuum, 7 steps): 18 s on one H100 GPU.", "r²SCAN relaxation in a fixed cell (64 atoms, 22 k-points, cell with vacuum, 11 steps): 2.5 min on 16 vCPUs (AMD EPYC).", "r²SCAN single point, 2 runs: 6 s (16 atoms, 1,026 k-points) and 11 s (160 atoms, 18 k-points, cell with vacuum) on one H100 GPU.", "r²SCAN single point, 2 runs: 48 s (16 atoms, 1,056 k-points) and 74 s (64 atoms, 48 k-points, cell with vacuum) on 16 vCPUs (AMD EPYC).", "r²SCAN relaxation in a fixed cell (16 atoms, 121 k-points, cell with vacuum, 5 steps): 12 s on 16 vCPUs (AMD EPYC).", "r²SCAN single point, 2 runs (16 atoms): 42 s (256 k-points, cell with vacuum) and 43 s (768 k-points) on 4 vCPUs (Intel Xeon).", "Together these used 4.5 vCPU-hours and 35 s of an H100.", "These runs were for 3 cuts of its faces together."]}}